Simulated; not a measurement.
{"formula": "Ca2IrZn3", "space_group": "R-3m", "property": "Mössbauer parameters", "of": {"nucleus": "193Ir"}, "method": {"name": "r²SCAN", "program": "dft", "known_error": "These runs use's own PAW data, which differ from the ground state's."}, "notes": ["Spin–orbit coupling is left out, which can move the gradients at and beside Ir. In our tests it moved some heavy elements' by next to nothing, and Bi's in Bi₂Se₃ by over half."], "structure": {"cell": {"a": 5.397, "c": 13.117}, "sites": [["Ca", "6c", 0, 0, 0.3714], ["Ir", "3a", 0, 0, 0], ["Zn", "9d", 0.5, 0, 0.5]], "relaxed_in": "r²SCAN", "starting_structure": "a calculated one, made by putting other elements into a structure from the Materials Project or the Crystallography Open Database and relaxing it with the learned potential PET-OMat"}, "values": {"sites": {"Ir": {"isomer_shift_mm_per_s": 0.15, "quadrupole_splitting_mm_per_s": -0.37, "Vzz_1e21_V_per_m2": -2.41, "asymmetry": 0, "Vzz_axis": "along c"}}}, "ground_state": {"method": "r²SCAN", "program": "dft", "energy_above_hull_meV_per_atom": 27, "magnetic_order": "none"}, "notes_on_the_results": {"notes": ["The parameters are for atoms at rest. Velocities are for the γ ray of 73 keV. The splitting has the sign of eQVzz, for the ground level's tabulated quadrupole moment Q of +751 mb (Stone, IAEA, INDC(NDS)-0833, 2021).", "At Ir, a coarser mesh of k-points changes the quadrupole splitting by 0.03 mm/s.", "By Löwdin's projections in the DFT code, Ir's d orbitals hold 8.40 electrons, and dxy + dx²−y² − (dxz + dyz)/2 − dz² is +0.10, with z along the axis of Vzz. These counts move charge from anions to cations, so they compare only between sites with like neighbours, and to about 0.03 electron. A positive imbalance makes Vzz more positive, but uneven p orbitals, which aren't counted, often outweigh it.", "The isomer shift is against Ir metal, from the density at the nucleus by a straight line that is fitted to the measured shifts of 7 sites. So few sites make the known error itself unsure, and five of them are complex ions, which we calculated in salts of our own choice.", "The remaining notes are on the crystal's structure and ground state.", "The crystal lies 27 meV per atom above another structure of this formula, one from Alexandria in space group P6_3/mmc."]}, "run_times": {"this_property": ["r²SCAN single point with electric field gradients (6 atoms, 15×15×15 k-mesh): 31 s on 4 vCPUs (Intel Xeon).", "r²SCAN single point with electric field gradients on a coarser k-mesh as a check (6 atoms, 12×12×12 k-mesh): 21 s on 4 vCPUs (Intel Xeon).", "r²SCAN single point (6 atoms, 9×9×9 k-mesh): 13 s on 4 vCPUs (AMD EPYC).", "Together these used 4.3 vCPU-minutes."]}}